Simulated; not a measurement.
{"formula": "Sc2ZrAu6", "space_group": "C2/m", "property": "relaxed structure and formation energy", "method": {"name": "r²SCAN", "program": "our DFT code", "known_error": "On alloys and other crystals with few anions or none in our tests, it missed measured formation enthalpies by 0.05 eV per atom and volumes by 1.5% on average. Its competing phases and elements may have used any of our builds. Put on one zero, their energies agreed within 0.13 meV per atom in nine of ten, but about one magnetic run in fifty ended in another state."}, "notes": ["A learned potential took the relaxation's first steps, and DFT finished it. No distortion of lower symmetry was looked for, except any that an order of spins or orbitals brings, so the crystal may be unstable against one.", "The values with spin–orbit coupling rest on a further run, with no atom moved. All the others leave it out. In our tests on six compounds, our DFT code and VASP differed by 0.01 eV per atom on average in the coupling's effect on the formation energy.", "The hull is built from a list of measured and predicted phases of these elements, in the same method. Most of those were relaxed by a learned potential and then loosely by DFT, which in a few left the potential's cell as it was.", "In our tests the cohesive energies of 22 transition metals missed by 0.4 eV per atom on average, and a compound carries its elements' errors in proportion.", "The states at the Fermi level are averaged over about 0.1 eV.", "A label such as Au1 counts that element's sites, in the structure's order.", "The formation energy is relative to hcp Sc (ferromagnetic in r²SCAN, unlike the real metal; the moments lower that metal by about 40 meV per Sc atom), ω-Zr (lower in r²SCAN than its usual form) and fcc Au.", "Our list of phases has no other structure of this formula, so none was compared."], "values": {"formation_energy_eV_per_atom": -0.711, "energy_above_hull_meV_per_atom": 92, "cohesive_energy_eV_per_atom": 4.52, "band_gap_eV": 0.0, "states_at_fermi_level_per_eV_per_atom": 0.34, "unenhanced_sommerfeld_coefficient_mJ_per_K2_per_mol_of_atoms": 0.81, "density_g_per_cm3": 13.45, "volume_Å3_per_atom": 18.69, "magnetic_order": "none", "formation_energy_with_spin_orbit_eV_per_atom": -0.735, "band_gap_with_spin_orbit_eV": 0.0, "states_at_fermi_level_with_spin_orbit_per_eV_per_atom": 0.34, "dimensions_of_bonding": 3, "is_polar": false, "nearest_neighbours_Å": {"Zr–Au": 2.86, "Au–Au": 2.87, "Sc–Au": 2.88}, "neighbours": {"Sc": "10 Au at 2.88 to 2.97 Å, 2 Zr at 3.58 Å and 2 Sc at 3.60 Å", "Zr": "10 Au (2 at 2.86, 4 at 2.92 and 4 at 2.93 Å) and 4 Sc at 3.58 Å", "Au1": "3 Zr (1 at 2.86 and 2 at 2.92 Å), 5 Au at 2.87 to 2.95 Å and 2 Sc at 2.93 Å", "Au2": "5 Au at 2.88 to 2.98 Å, 4 Sc (1 at 2.88, 2 at 2.91 and 1 at 2.97 Å) and 1 Zr at 2.93 Å"}, "lowest_mixture_of_other_formulas": [{"formula": "ScZrAu4", "space_group": "P4/mmm", "share_of_atoms": 0.667, "formation_energy_eV_per_atom": -0.766, "structure_is_from": "OQMD"}, {"formula": "ScAu2", "space_group": "I4/mmm", "share_of_atoms": 0.333, "formation_energy_eV_per_atom": -0.874, "structure_is_from": "the Materials Project"}], "energy_above_that_mixture_meV_per_atom": 92}, "structure": {"cell": {"a": 5.007, "b": 15.403, "c": 5.021, "beta": 119.66}, "sites": [["Sc", "4g", 0, 0.166, 0], ["Zr", "2c", 0, 0, 0.5], ["Au", "4i", 0.3291, 0, 0.1683], ["Au", "8j", 0.1693, 0.3343, 0.3333]], "relaxed_in": "r²SCAN", "before_relaxation": {"source": "a calculated one from the Alexandria database", "space_group": "C2/m", "cell": {"a": 5.057, "b": 15.498, "c": 5.067, "beta": 119.79}, "sites": [["Sc", "4g", 0, 0.1658, 0], ["Zr", "2c", 0, 0, 0.5], ["Au", "4i", 0.329, 0, 0.1678], ["Au", "8j", 0.1694, 0.3341, 0.3334]]}}, "notes_on_the_results": {"notes": ["No lower state came from starting with parallel spins."]}, "run_times": {"relaxation_and_ground_state": ["The learned potential PET-MAD, first guess at the structure, which DFT may not use (9 atoms): 13 s on 4 vCPUs (AMD EPYC).", "Our DFT code, r²SCAN single point, 4 runs (9 atoms): from 14 s (192 k-points, light settings) to 26 s (192 k-points, spin-polarised, light settings) on 4 vCPUs (Intel Xeon), summing to 79 s.", "Our DFT code, r²SCAN single point (9 atoms, 600 k-points): 7 s on 16 vCPUs (AMD EPYC).", "Our DFT code, r²SCAN relaxation (9 atoms, 240 k-points, 5 steps): 7 s on 16 vCPUs (AMD EPYC).", "Our DFT code, r²SCAN single point with band energies (9 atoms, 320 k-points, bands at 432 k-points): 10 s on 16 vCPUs (AMD EPYC).", "Our DFT code, r²SCAN single point with density of states (9 atoms, 120 k-points, 960-point k-mesh for the density of states): 9 s on 16 vCPUs (AMD EPYC).", "Our DFT code, r²SCAN+SOC single point with density of states (9 atoms, 120 k-points, 960-point k-mesh for the density of states): 65 s on 16 vCPUs (Intel Xeon).", "Together these used 32 vCPU-minutes."]}}